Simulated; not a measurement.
{"formula": "Ca5Si3F", "space_group": "I4/mcm", "property": "electric field gradients and quadrupole couplings", "method": {"name": "r²SCAN", "program": "dft", "known_error": "In our tests on 74 crystals, none a known magnet or with a U, 83 quadrupole couplings lay typically 10% from the measured ones, but small ones can be far off, and in four salts with nearly degenerate d orbitals Fe's Mössbauer splittings were mostly 1.6 to 3 times too large."}, "notes": ["The gradients are for atoms at rest. Vzz is the tensor's principal value of largest size. A coupling is the size of eQVzz/h, for the isotope's tabulated quadrupole moment Q (Stone, IAEA, INDC(NDS)-0833, 2021). A site's number counts its element's sites in the structure's order.", "The gradients are those of the magnetic state, whose order, uneven filling of the orbitals or slight distortion can give a site a gradient or an asymmetry that the structure's symmetry forbids. Where it makes a site's atoms differ, the largest is given. An NQR line leaves out the hyperfine field of that order, which would split it."], "caution": "Some of these results are doubtful; see the notes after them.", "structure": {"cell": {"a": 7.638, "c": 14.628}, "sites": [["Ca", "4c", 0, 0, 0], ["Ca", "16l", 0.1664, 0.6664, 0.1501], ["Si", "4a", 0, 0, 0.25], ["Si", "8h", 0.3893, 0.8893, 0], ["F", "4b", 0, 0.5, 0.25]], "relaxed_in": "r²SCAN", "starting_structure": "a calculated one from the Alexandria database"}, "values": {"sites": {"Ca1": {"Vzz_1e21_V_per_m2": 2.61, "asymmetry": 0.0, "Vzz_axis": "along c", "isotope": "43Ca", "quadrupole_coupling_size_MHz": 2.57, "highest_NQR_line_MHz": 0.551}, "Ca2": {"Vzz_1e21_V_per_m2": -0.58, "asymmetry": 0.89, "Vzz_axis": "at right angles to c", "isotope": "43Ca", "quadrupole_coupling_size_MHz": 0.567, "highest_NQR_line_MHz": 0.111}, "Si1": {"Vzz_1e21_V_per_m2": 2.73, "asymmetry": 0.0}, "Si2": {"Vzz_1e21_V_per_m2": -1.96, "asymmetry": 0.75}, "F": {"Vzz_1e21_V_per_m2": 0.87, "asymmetry": 0.0}}}, "ground_state": {"method": "r²SCAN", "program": "dft", "energy_above_hull_meV_per_atom": 6, "magnetic_order": "ferromagnetic"}, "notes_on_the_results": {"notes": ["At Si1, Si2 and F, a coarser mesh of k-points may change the gradient by up to a quarter, or by 0.04 × 10²¹ V/m² where it is small.", "Where the asymmetry is near 1, Vzz's sign and axis say little.", "The remaining notes are on the crystal's structure and ground state.", "DFT often gives a metal weak moments that the real one lacks, so this one's may not be real."]}, "run_times": {"this_property": ["r²SCAN single point with electric field gradients, 2 runs (18 atoms, spin-polarised): 26 s (200 k-points) and 50 s (432 k-points) on 16 vCPUs (AMD EPYC)."]}}